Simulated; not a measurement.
{"material": "amorphous Zr₆₈Al₁₆Si₁₆ oxide", "family": "amorphous high-κ oxides", "design": {"base": "Zr", "second": "Si", "second_percent": 16, "third": "Al", "third_percent": 16, "fourth": null, "fourth_percent": 0, "nitrogen": 0}, "nominal_atomic_percent": {"Al": 5.48, "O": 65.75, "Si": 5.48, "Zr": 23.29}, "method": "One cell of this glass, which learned potentials quenched from the melt and DFT then relaxed. One cell's values scatter about the glass's. Springs kept the hot anions from pairing. So fast a quench leaves more disorder than a real glass has, and the composition may really crystallise or unmix. VASP then calculated the cells in r²SCAN+rVV10 at one k-point, without spin. A cell counts as relaxed if no force is over 0.15 eV/Å. A learned potential proposes how the ions follow a strain or a field, and directions in which it slides are pinned. That can leave one cell's modulus a fifth too high. The moduli are Voigt's averages, an upper bound. Neighbours are counted within 1.32 times the cation's usual distance to its three nearest anions, and their means are over the cations. The mean bond length averages each kind of bond's median. The formation energy is from the elements' crystals and molecules, whose runs had their own cutoff and k-meshes, with no correction. The electrons' responses are plain r²SCAN's. The spectrum is of independent electrons on a finer mesh, with the empty bands raised by HSE06's shift. Tauc's line is fitted where α is 30,000 to 200,000 per cm, and no gap is given where it ends well below the cells' lowest transitions. The index is at 633 nm, from ε∞ in a finite field, with that spectrum's dispersion.", "check_against_measurements": {"summary": "Against measurements on dense films and bulk glasses of oxides and oxynitrides, this method's mean error, and its root-mean-square error in a change, were: density 1% low and 5% (45 cases); Young's modulus 18% low and 21% (29 cases); index 1% high and 3% (34 cases); dielectric constant κ 3% low and 37% (76 cases); Tauc gap 13% low and 23% (31 cases, and 1 with no value). Over amorphous materials of all sorts, they were 1% high and 2% for 50 bond lengths, and 1% high and 13% for 53 coordination numbers. No formation energy or thermal conductivity was compared.", "properties": {"density": {"bar": "met", "least_change_taken_as_resolved": "12%"}, "Young's modulus": {"bar": "missed, with an error in a change of 21% (23% among films), against a bar of 11% and 64% for predicting no change", "least_change_taken_as_resolved": "26%"}, "refractive index": {"bar": "missed, with an error in a change of 4.1% among films, against a bar of 3.5% and 19% for predicting no change", "least_change_taken_as_resolved": "7%"}, "dielectric constant κ": {"bar": "missed, with an error in a change of 37% (45% among films), against a bar of 15% and 90% for predicting no change", "least_change_taken_as_resolved": "57%"}, "Tauc gap": {"bar": "missed, with an error in a change of 23%, against a bar of 9% and 39% for predicting no change", "least_change_taken_as_resolved": "26%"}, "mean bond length": {"bar": "missed, with an error in a change of 2.7% among films, against a bar of 2% and 22% for predicting no change", "least_change_taken_as_resolved": "4%"}, "mean coordination number": {"bar": "missed, with an error in a change of 13% (15% among films), against a bar of 10% and 69% for predicting no change", "least_change_taken_as_resolved": "17%"}}}, "known_limit": "In the comparison with measurements, five of nine films with much La or Zr had a calculated κ of 1.6 to 1.8 times the measured one, though two of LaLuO₃ had a third too little. So a rise in κ that comes from adding either may not be real.", "atoms_in_the_cell": {"Al": 6, "O": 65, "Si": 5, "Zr": 23}, "density_g_per_cm3": 5.025, "youngs_modulus_gpa": 163.445, "mean_coordination": 6.118, "mean_bond_length_angstrom": 2.057, "formation_energy_ev_per_atom": -3.479, "static_dielectric_constant": 19.76, "refractive_index": 2.082, "tauc_gap_ev": 5.043, "bulk_modulus_gpa": 145.278, "shear_modulus_gpa": 62.265, "electronic_dielectric_constant": 4.205, "hse06_gap_between_levels_at_gamma_ev": 5.022, "failures": [], "structure_from_the_learned_potential": {"cubic_cell_side_angstrom": 10.452, "positions_angstrom": {"Al": [[5.311, 2.414, 6.922], [0.631, 4.667, 5.393], [0.582, 5.506, 2.275], [0.104, 9.343, 6.903], [4.072, 10.107, 3.201], [9.271, 4.8, 7.599]], "O": [[2.091, 7.69, 10.223], [5.509, 5.338, 3.074], [6.679, 8.526, 1.357], [9.605, 0.492, 6.238], [9.017, 8.262, 6.346], [9.166, 5.178, 5.651], [9.817, 4.874, 1.104], [5.605, 9.186, 3.676], [0.576, 9.012, 5.146], [6.136, 1.641, 3.111], [6.103, 7.479, 6.798], [2.4, 4.149, 5.588], [8.467, 9.194, 3.869], [6.527, 1.217, 0.556], [4.898, 6.442, 0.813], [7.301, 9.981, 9.078], [0.753, 1.415, 2.955], [9.895, 8.243, 0.287], [9.16, 4.242, 9.34], [9.856, 6.811, 2.816], [0.031, 2.824, 5.207], [4.541, 0.512, 4.842], [4.572, 3.977, 6.865], [3.951, 1.259, 7.222], [3.699, 6.269, 8.817], [9.816, 2.059, 0.722], [8.722, 3.074, 7.096], [3.639, 3.964, 9.564], [9.576, 1.357, 8.729], [4.173, 9.423, 8.979], [6.713, 1.928, 5.856], [4.125, 9.203, 1.53], [6.273, 2.184, 8.374], [7.446, 3.553, 0.692], [1.651, 2.461, 8.779], [7.414, 6.772, 3.609], [4.047, 3.261, 3.971], [0.203, 9.291, 2.446], [1.795, 4.181, 1.21], [1.293, 5.375, 9.387], [7.051, 9.965, 6.537], [1.964, 6.654, 1.996], [6.105, 7.675, 9.324], [8.036, 4.048, 3.215], [3.378, 6.369, 6.425], [0.576, 4.375, 7.238], [3.394, 9.214, 6.327], [0.844, 4.392, 3.581], [4.82, 3.345, 1.523], [2.645, 9.13, 3.557], [8.999, 6.497, 8.233], [6.163, 4.925, 9.399], [9.719, 9.177, 8.518], [4.28, 1.225, 10.128], [7.651, 6.209, 0.518], [1.469, 10.347, 0.091], [6.559, 4.616, 5.181], [3.509, 1.275, 2.615], [8.597, 10.37, 1.357], [3.912, 6.886, 4.074], [1.356, 0.141, 7.59], [8.471, 1.366, 3.874], [2.045, 1.161, 5.39], [1.232, 7.897, 7.391], [0.839, 6.441, 5.105]], "Si": [[6.984, 5.181, 3.698], [6.151, 6.301, 10.191], [4.717, 2.368, 2.764], [3.384, 0.379, 5.963], [8.428, 4.765, 0.261]], "Zr": [[10.224, 0.077, 4.009], [8.682, 8.291, 1.916], [5.38, 7.433, 2.655], [8.321, 3.132, 5.092], [0.381, 7.33, 9.059], [9.385, 7.159, 4.794], [7.827, 1.066, 7.692], [4.405, 7.774, 7.734], [0.542, 3.452, 10.284], [2.323, 7.803, 5.166], [2.78, 4.679, 7.797], [5.457, 3.057, 10.129], [1.908, 8.717, 1.554], [9.888, 10.431, 10.241], [5.646, 9.898, 10.44], [4.368, 5.031, 5.02], [2.909, 5.745, 0.268], [6.797, 0.076, 4.622], [1.926, 2.655, 3.847], [7.665, 8.235, 7.829], [2.784, 0.53, 9.082], [7.98, 1.871, 1.775], [0.407, 1.957, 7.096]]}}, "structure_relaxed_by_dft": {"cubic_cell_side_angstrom": 10.437, "positions_angstrom": {"Al": [[5.305, 2.404, 6.914], [0.615, 4.663, 5.384], [0.58, 5.501, 2.265], [0.114, 9.331, 6.884], [4.068, 10.102, 3.207], [9.243, 4.791, 7.587]], "O": [[2.077, 7.674, 10.208], [5.493, 5.322, 3.065], [6.654, 8.514, 1.346], [9.602, 0.49, 6.221], [9.024, 8.232, 6.347], [9.146, 5.168, 5.641], [9.814, 4.869, 1.083], [5.603, 9.175, 3.663], [0.584, 9.01, 5.134], [6.124, 1.655, 3.114], [6.103, 7.463, 6.789], [2.387, 4.154, 5.583], [8.46, 9.155, 3.878], [6.517, 1.219, 0.571], [4.892, 6.434, 0.809], [7.343, 9.983, 9.099], [0.742, 1.411, 2.933], [9.815, 8.234, 0.255], [9.145, 4.227, 9.324], [9.83, 6.785, 2.799], [0.021, 2.826, 5.192], [4.537, 0.509, 4.842], [4.563, 3.965, 6.855], [3.949, 1.253, 7.221], [3.692, 6.267, 8.815], [9.783, 2.054, 0.71], [8.69, 3.071, 7.089], [3.648, 3.963, 9.553], [9.602, 1.361, 8.708], [4.175, 9.414, 8.973], [6.695, 1.917, 5.85], [4.111, 9.189, 1.536], [6.267, 2.167, 8.366], [7.427, 3.562, 0.704], [1.675, 2.474, 8.742], [7.396, 6.757, 3.612], [4.03, 3.262, 3.965], [0.218, 9.246, 2.422], [1.791, 4.154, 1.222], [1.294, 5.354, 9.379], [7.064, 9.944, 6.541], [1.964, 6.64, 1.993], [6.1, 7.683, 9.312], [8.026, 4.032, 3.207], [3.377, 6.36, 6.418], [0.559, 4.368, 7.225], [3.392, 9.199, 6.321], [0.817, 4.391, 3.574], [4.799, 3.36, 1.51], [2.638, 9.136, 3.571], [8.969, 6.48, 8.24], [6.186, 4.935, 9.37], [9.729, 9.174, 8.495], [4.275, 1.236, 10.12], [7.642, 6.215, 0.538], [1.454, 10.321, 0.078], [6.547, 4.6, 5.176], [3.505, 1.275, 2.604], [8.589, 10.36, 1.408], [3.901, 6.879, 4.069], [1.385, 0.131, 7.548], [8.455, 1.354, 3.878], [2.046, 1.19, 5.378], [1.23, 7.871, 7.371], [0.83, 6.43, 5.089]], "Si": [[6.969, 5.165, 3.69], [6.147, 6.306, 10.176], [4.706, 2.379, 2.752], [3.367, 0.38, 5.96], [8.412, 4.766, 0.254]], "Zr": [[10.2, 0.062, 3.976], [8.65, 8.268, 1.905], [5.36, 7.412, 2.661], [8.305, 3.123, 5.088], [0.378, 7.322, 9.05], [9.36, 7.148, 4.775], [7.839, 1.068, 7.69], [4.399, 7.768, 7.726], [0.543, 3.436, 10.264], [2.314, 7.788, 5.164], [2.763, 4.677, 7.78], [5.457, 3.062, 10.11], [1.938, 8.711, 1.552], [9.855, 10.415, 10.243], [5.654, 9.883, 10.429], [4.36, 5.018, 5.02], [2.914, 5.718, 0.273], [6.788, 0.068, 4.627], [1.909, 2.665, 3.817], [7.672, 8.221, 7.826], [2.784, 0.546, 9.074], [7.962, 1.876, 1.793], [0.431, 1.95, 7.065]]}}, "run_times": ["melt and quench on the learned potential PET-MAD-S 1.6 (with VASP's single points, to correct its pressure), 6 runs (97 to 102 atoms): 2,899 to 5,816 s each on 4 vCPUs (AMD EPYC, Intel Xeon).", "r²SCAN+rVV10 relaxation in VASP, 6 runs (97 to 102 atoms): 239 to 868 s each on 16 vCPUs (AMD EPYC).", "r²SCAN response to a field in VASP, 4 runs (97 to 99 atoms): 1,070 to 2,186 s each on 16 vCPUs (AMD EPYC, Intel Xeon).", "r²SCAN+rVV10 force constants in VASP, 4 runs (97 to 99 atoms): 388 to 726 s each on 16 vCPUs (AMD EPYC, Intel Xeon).", "r²SCAN+rVV10 elastic constants in VASP, 6 runs (97 to 102 atoms): 766 to 1,195 s each on 16 vCPUs (AMD EPYC, Intel Xeon).", "HSE06 levels in VASP, 4 runs (97 to 99 atoms): 115 to 248 s each on 16 vCPUs (AMD EPYC, Intel Xeon).", "r²SCAN optical spectrum in VASP, 4 runs (97 to 99 atoms): 705 to 1,226 s each on 16 vCPUs (AMD EPYC, Intel Xeon)."]}